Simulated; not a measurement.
{"series": "Guests making the same hops into vacancies of amorphous Ta₃₉Al₁₄N₄₇: hop 2, between sites of Ta", "what_changes": "the guest", "about": "These values are gathered from the members' own records, and the series may have further members that aren't given here. A pair of members is compared in the methods that have both. The methods disagree on it if two put it in opposite orders, each by more than any stated margin, and it's otherwise too close to tell if one is within that margin. Signs are counted likewise. A percentage is null where the mean size is within the margin. Agreement between methods doesn't show that they're right.", "quantities": [{"quantity": "the energy of putting the guest on that site, against both elements, in eV", "methods_and_checks": ["Plane-wave PAW DFT, on paths that a learned potential proposed, in cells of 100 to 120 atoms that learned potentials quenched. The other methods are single points on them, and PBEsol's and RPBE's are scaled to their own volumes. This sort of host hasn't been checked. In metallic glasses, changes between guests in the main method's mean activation over the host's own atom missed those in measured activation energies of diffusion by 105% of their size. Sites differ, and one guest's barriers in one host scatter by a median 60% of their mean."], "members": [{"member": "Li", "r²SCAN": -0.04, "PBEsol": 0.25, "RPBE": -0.15}, {"member": "Be", "note": "With no vacancy beside it, the guest slid 1.3 Å off the site.", "r²SCAN": 0.77, "PBEsol": 1.06, "RPBE": 0.57}, {"member": "B", "note": "With no vacancy beside it, the guest slid 1.4 Å off the site.", "r²SCAN": 1.74, "PBEsol": 1.8, "RPBE": 1.48}, {"member": "Na", "r²SCAN": 0.94, "PBEsol": 1.48, "RPBE": 1.05}, {"member": "Mg", "r²SCAN": 0.23, "PBEsol": 0.5, "RPBE": 0.24}, {"member": "Al", "r²SCAN": 0.77, "PBEsol": 0.85, "RPBE": 0.71}, {"member": "Si", "PBEsol": 2.13, "RPBE": 2.07}, {"member": "K", "r²SCAN": 2.88, "PBEsol": 3.21, "RPBE": 3.09}, {"member": "Ti", "r²SCAN": -1.15, "PBEsol": -1.03, "RPBE": -1.04}, {"member": "V", "RPBE": 0.1}, {"member": "Cr"}, {"member": "Mn"}, {"member": "Fe"}, {"member": "Co"}, {"member": "Ni"}, {"member": "Cu", "note": "With no vacancy beside it, the guest slid 1.4 Å off the site.", "r²SCAN": 1.45, "PBEsol": 1.77, "RPBE": 1.28}, {"member": "Zn", "note": "With no vacancy beside it, the guest slid 1.3 Å off the site.", "r²SCAN": 1.69, "PBEsol": 2.03, "RPBE": 1.57}, {"member": "Ga", "note": "With no vacancy beside it, the guest slid 1.2 Å off the site.", "r²SCAN": 1.87, "PBEsol": 2.12, "RPBE": 1.73}, {"member": "Ge", "r²SCAN": 2.63, "PBEsol": 2.61}, {"member": "Y", "r²SCAN": -0.76, "PBEsol": -0.52, "RPBE": -0.67}, {"member": "Zr", "r²SCAN": -1.02, "PBEsol": -0.95, "RPBE": -0.98}, {"member": "Nb", "r²SCAN": -0.1, "PBEsol": -0.07, "RPBE": -0.1}, {"member": "Ru", "r²SCAN": 2.05, "PBEsol": 2.06, "RPBE": 1.89}, {"member": "Rh", "r²SCAN": 1.0, "PBEsol": 1.31, "RPBE": 0.88}, {"member": "Pd", "r²SCAN": 1.32, "PBEsol": 1.56, "RPBE": 1.15}, {"member": "Ag", "r²SCAN": 2.65, "PBEsol": 2.86, "RPBE": 2.47}, {"member": "In", "r²SCAN": 2.85, "PBEsol": 3.12, "RPBE": 2.88}, {"member": "Sn", "r²SCAN": 3.27, "PBEsol": 3.34, "RPBE": 3.05}, {"member": "Sb", "r²SCAN": 3.41, "PBEsol": 3.4, "RPBE": 3.16}, {"member": "La", "r²SCAN": 0.6, "PBEsol": 0.74, "RPBE": 0.54}, {"member": "Hf", "r²SCAN": -0.98, "PBEsol": -0.89, "RPBE": -0.88}, {"member": "W", "r²SCAN": 1.66, "PBEsol": 1.5, "RPBE": 1.51}, {"member": "Re", "r²SCAN": 2.44, "PBEsol": 2.4}, {"member": "Ir", "PBEsol": 2.45, "RPBE": 2.13}, {"member": "Pt", "note": "With no vacancy beside it, the guest slid 1.0 Å off the site.", "r²SCAN": 1.28, "PBEsol": 1.56, "RPBE": 1.11}, {"member": "Au", "note": "With no vacancy beside it, the guest slid 1.6 Å off the site.", "r²SCAN": 2.45, "PBEsol": 2.73, "RPBE": 2.19}, {"member": "Bi", "r²SCAN": 4.2, "PBEsol": 4.11, "RPBE": 3.91}]}, {"quantity": "the guest's binding to the vacancy, positive where they attract, in eV", "methods_and_checks": ["Plane-wave PAW DFT, on paths that a learned potential proposed, in cells of 100 to 120 atoms that learned potentials quenched. The other methods are single points on them, and PBEsol's and RPBE's are scaled to their own volumes. This sort of host hasn't been checked. In metallic glasses, changes between guests in the main method's mean activation over the host's own atom missed those in measured activation energies of diffusion by 105% of their size. Sites differ, and one guest's barriers in one host scatter by a median 60% of their mean."], "members": [{"member": "Li", "note": "The guest's places with and without the vacancy are 2.8 Å apart, so the difference between two sites would count as binding."}, {"member": "Be", "note": "The guest's places with and without the vacancy are 3.8 Å apart, so the difference between two sites would count as binding."}, {"member": "B", "note": "The guest's places with and without the vacancy are 2.2 Å apart, so the difference between two sites would count as binding."}, {"member": "Na", "note": "The guest's places with and without the vacancy are 2.6 Å apart, so the difference between two sites would count as binding."}, {"member": "Mg", "note": "The guest's places with and without the vacancy are 2.7 Å apart, so the difference between two sites would count as binding."}, {"member": "Al", "note": "Its record lists a doubt.", "r²SCAN": 0.23, "PBEsol": 0.33, "RPBE": 0.17}, {"member": "Si", "note": "Its record lists a doubt.", "PBEsol": 0.11, "RPBE": -0.08}, {"member": "K", "note": "The guest's places with and without the vacancy are 2.4 Å apart, so the difference between two sites would count as binding."}, {"member": "Ti", "r²SCAN": -0.16, "PBEsol": -0.12, "RPBE": -0.13}, {"member": "V", "r²SCAN": -0.32, "PBEsol": -0.47, "RPBE": -0.39}, {"member": "Cr"}, {"member": "Mn"}, {"member": "Fe"}, {"member": "Co"}, {"member": "Ni"}, {"member": "Cu", "note": "Its record lists a doubt.", "r²SCAN": -1.06, "PBEsol": -0.93, "RPBE": -0.83}, {"member": "Zn", "note": "The guest's places with and without the vacancy are 3.8 Å apart, so the difference between two sites would count as binding."}, {"member": "Ga", "note": "The guest's places with and without the vacancy are 1.6 Å apart, so the difference between two sites might count as binding."}, {"member": "Ge", "r²SCAN": -1.05, "PBEsol": -0.79, "RPBE": -0.79}, {"member": "Y", "note": "The guest's places with and without the vacancy are 2.5 Å apart, so the difference between two sites would count as binding."}, {"member": "Zr", "r²SCAN": 0.35, "PBEsol": 0.31, "RPBE": 0.28}, {"member": "Nb", "r²SCAN": -0.17, "PBEsol": -0.17, "RPBE": -0.16}, {"member": "Ru", "note": "Its record lists a doubt.", "r²SCAN": -0.74, "PBEsol": -0.65, "RPBE": -0.59}, {"member": "Rh", "note": "This start is only metastable, as a much lower minimum lies close to it."}, {"member": "Pd", "note": "Its record lists a doubt.", "r²SCAN": -1.38, "PBEsol": -1.32, "RPBE": -1.21}, {"member": "Ag", "note": "The pair falls from its start with hardly any barrier, so that is no resting place."}, {"member": "In", "note": "The guest's places with and without the vacancy are 3.0 Å apart, so the difference between two sites would count as binding."}, {"member": "Sn", "r²SCAN": -0.36, "PBEsol": -0.13, "RPBE": -0.36}, {"member": "Sb", "r²SCAN": -0.89, "PBEsol": -0.6, "RPBE": -0.59}, {"member": "La", "note": "The guest's places with and without the vacancy are 2.3 Å apart, so the difference between two sites would count as binding."}, {"member": "Hf", "r²SCAN": 0.4, "PBEsol": 0.38, "RPBE": 0.36}, {"member": "W", "r²SCAN": -0.26, "PBEsol": -0.18, "RPBE": -0.21}, {"member": "Re", "note": "Its record lists a doubt.", "r²SCAN": -0.38, "PBEsol": -0.16, "RPBE": -0.28}, {"member": "Ir", "PBEsol": -0.74, "RPBE": -0.85}, {"member": "Pt", "note": "Its record lists a doubt.", "r²SCAN": -0.98, "PBEsol": -0.87, "RPBE": -0.78}, {"member": "Au", "note": "Its record lists a doubt.", "r²SCAN": -1.12, "PBEsol": -0.87, "RPBE": -0.94}, {"member": "Bi", "r²SCAN": -0.36, "PBEsol": -0.16, "RPBE": -0.19}]}, {"quantity": "the hop's barrier, in eV", "methods_and_checks": ["Plane-wave PAW DFT, on paths that a learned potential proposed, in cells of 100 to 120 atoms that learned potentials quenched. The other methods are single points on them, and PBEsol's and RPBE's are scaled to their own volumes. This sort of host hasn't been checked. In metallic glasses, changes between guests in the main method's mean activation over the host's own atom missed those in measured activation energies of diffusion by 105% of their size. Sites differ, and one guest's barriers in one host scatter by a median 60% of their mean."], "members": [{"member": "Li", "note": "From both sites the guest relaxed to within 1 Å of one place, so it makes no hop between them."}, {"member": "Be", "note": "From both sites the guest relaxed to within 1 Å of one place, so it makes no hop between them."}, {"member": "B", "note": "Its record lists a doubt.", "r²SCAN": 0.57, "PBEsol": 0.47, "RPBE": 0.54}, {"member": "Na", "note": "From both sites the guest relaxed to within 1 Å of one place, so it makes no hop between them."}, {"member": "Mg", "note": "From both sites the guest relaxed to within 1 Å of one place, so it makes no hop between them."}, {"member": "Al", "note": "Its record lists a doubt.", "r²SCAN": 0.15, "PBEsol": 0.16, "RPBE": 0.14}, {"member": "Si", "note": "Its record lists a doubt.", "r²SCAN": 0.58, "PBEsol": 0.5, "RPBE": 0.56}, {"member": "K", "note": "From both sites the guest relaxed to within 1 Å of one place, so it makes no hop between them."}, {"member": "Ti", "r²SCAN": 0.46, "PBEsol": 0.43, "RPBE": 0.5}, {"member": "V", "r²SCAN": 0.48, "PBEsol": 0.63, "RPBE": 0.52}, {"member": "Cr"}, {"member": "Mn"}, {"member": "Fe"}, {"member": "Co"}, {"member": "Ni"}, {"member": "Cu", "note": "Its record lists a doubt.", "r²SCAN": 0.32, "RPBE": 0.44}, {"member": "Zn", "note": "From both sites the guest relaxed to within 1 Å of one place, so it makes no hop between them."}, {"member": "Ga", "r²SCAN": 0.07, "PBEsol": 0.03, "RPBE": 0.03}, {"member": "Ge", "r²SCAN": 0.29, "PBEsol": 0.05, "RPBE": 0.23}, {"member": "Y", "note": "From both sites the guest relaxed to within 1 Å of one place, so it makes no hop between them."}, {"member": "Zr", "r²SCAN": 0.08, "PBEsol": 0.06, "RPBE": 0.14}, {"member": "Nb", "r²SCAN": 0.85, "PBEsol": 0.7, "RPBE": 0.81}, {"member": "Ru", "note": "Its record lists a doubt.", "r²SCAN": 0.96, "PBEsol": 1.12, "RPBE": 0.93}, {"member": "Rh", "note": "This start is only metastable, as a much lower minimum lies close to it."}, {"member": "Pd", "note": "Its record lists a doubt.", "r²SCAN": 0.48, "PBEsol": 0.34, "RPBE": 0.47}, {"member": "Ag", "note": "The guest hardly rests at its start, as its path rises by under 0.05 eV, on the band or in the single points."}, {"member": "In", "note": "From both sites the guest relaxed to within 1 Å of one place, so it makes no hop between them."}, {"member": "Sn", "r²SCAN": 0.28, "RPBE": 0.36}, {"member": "Sb", "r²SCAN": 0.39, "PBEsol": 0.08, "RPBE": 0.41}, {"member": "La", "note": "From both sites the guest relaxed to within 1 Å of one place, so it makes no hop between them."}, {"member": "Hf", "r²SCAN": 0.1, "PBEsol": 0.1, "RPBE": 0.16}, {"member": "Ta", "r²SCAN": 0.77, "PBEsol": 0.67, "RPBE": 0.74}, {"member": "W", "r²SCAN": 1.35, "PBEsol": 1.27, "RPBE": 1.21}, {"member": "Re", "note": "Its record lists a doubt.", "r²SCAN": 1.06, "PBEsol": 1.18, "RPBE": 0.99}, {"member": "Ir", "r²SCAN": 0.98, "PBEsol": 1.05, "RPBE": 0.96}, {"member": "Pt", "note": "Its record lists a doubt.", "r²SCAN": 1.58, "PBEsol": 1.27, "RPBE": 1.55}, {"member": "Au", "note": "Its record lists a doubt.", "r²SCAN": 0.67, "PBEsol": 0.6, "RPBE": 0.69}, {"member": "Bi", "r²SCAN": 0.15, "PBEsol": 0.03, "RPBE": 0.18}]}, {"quantity": "the energy of forming the vacancy beside the guest and making the hop, over that for the host's own atom, in eV", "methods_and_checks": ["Plane-wave PAW DFT, on paths that a learned potential proposed, in cells of 100 to 120 atoms that learned potentials quenched. The other methods are single points on them, and PBEsol's and RPBE's are scaled to their own volumes. This sort of host hasn't been checked. In metallic glasses, changes between guests in the main method's mean activation over the host's own atom missed those in measured activation energies of diffusion by 105% of their size. Sites differ, and one guest's barriers in one host scatter by a median 60% of their mean."], "members": [{"member": "Li", "note": "From both sites the guest relaxed to within 1 Å of one place, so it makes no hop between them."}, {"member": "Be", "note": "From both sites the guest relaxed to within 1 Å of one place, so it makes no hop between them."}, {"member": "B", "note": "The guest's places with and without the vacancy are 2.2 Å apart, so the difference between two sites would count as binding."}, {"member": "Na", "note": "From both sites the guest relaxed to within 1 Å of one place, so it makes no hop between them."}, {"member": "Mg", "note": "From both sites the guest relaxed to within 1 Å of one place, so it makes no hop between them."}, {"member": "Al", "note": "Its record lists a doubt.", "r²SCAN": -0.85, "PBEsol": -0.84, "RPBE": -0.77}, {"member": "Si", "note": "Its record lists a doubt.", "PBEsol": -0.28, "RPBE": -0.1}, {"member": "K", "note": "From both sites the guest relaxed to within 1 Å of one place, so it makes no hop between them."}, {"member": "Ti", "r²SCAN": -0.15, "PBEsol": -0.11, "RPBE": -0.11}, {"member": "V", "r²SCAN": 0.03, "PBEsol": 0.43, "RPBE": 0.18}, {"member": "Cr"}, {"member": "Mn"}, {"member": "Fe"}, {"member": "Co"}, {"member": "Ni"}, {"member": "Cu", "note": "Its record lists a doubt.", "r²SCAN": 0.6, "PBEsol": 0.47, "RPBE": 0.54}, {"member": "Zn", "note": "From both sites the guest relaxed to within 1 Å of one place, so it makes no hop between them."}, {"member": "Ga", "note": "The guest's places with and without the vacancy are 1.6 Å apart, so the difference between two sites might count as binding."}, {"member": "Ge", "r²SCAN": 0.57, "PBEsol": 0.17, "RPBE": 0.28}, {"member": "Y", "note": "From both sites the guest relaxed to within 1 Å of one place, so it makes no hop between them."}, {"member": "Zr", "r²SCAN": -1.05, "PBEsol": -0.92, "RPBE": -0.87}, {"member": "Nb", "r²SCAN": 0.25, "RPBE": 0.24}, {"member": "Ru", "note": "Its record lists a doubt.", "r²SCAN": 0.93, "PBEsol": 1.1, "RPBE": 0.78}, {"member": "Rh", "note": "This start is only metastable, as a much lower minimum lies close to it."}, {"member": "Pd", "note": "Its record lists a doubt.", "r²SCAN": 1.08, "PBEsol": 0.99, "RPBE": 0.94}, {"member": "Ag", "note": "The guest hardly rests at its start, as its path rises by under 0.05 eV, on the band or in the single points."}, {"member": "In", "note": "From both sites the guest relaxed to within 1 Å of one place, so it makes no hop between them."}, {"member": "Sn", "r²SCAN": -0.13, "PBEsol": -0.34, "RPBE": -0.02}, {"member": "Sb", "r²SCAN": 0.5, "RPBE": 0.27}, {"member": "La", "note": "From both sites the guest relaxed to within 1 Å of one place, so it makes no hop between them."}, {"member": "Hf", "r²SCAN": -1.08, "PBEsol": -0.95, "RPBE": -0.93}, {"member": "W", "r²SCAN": 0.84, "PBEsol": 0.79, "RPBE": 0.67}, {"member": "Re", "note": "Its record lists a doubt.", "r²SCAN": 0.66, "PBEsol": 0.67, "RPBE": 0.53}, {"member": "Ir", "PBEsol": 1.12, "RPBE": 1.08}, {"member": "Pt", "note": "Its record lists a doubt.", "r²SCAN": 1.79, "PBEsol": 1.47, "RPBE": 1.59}, {"member": "Au", "note": "Its record lists a doubt.", "r²SCAN": 1.02, "PBEsol": 0.8, "RPBE": 0.9}, {"member": "Bi", "r²SCAN": -0.26, "PBEsol": -0.48, "RPBE": -0.37}]}]}